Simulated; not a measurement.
{"formula": "Ba3SrZn2W2O12", "space_group": "R3m", "property": "point defect", "of": {"defect": "F on O's site", "site": ["O", "9b", 0.1748, 0.8252, 0.5806]}, "method": {"name": "DD-RSH-CAM supercell at one k-point, with the atoms held where r²SCAN left them after a search in PBEsol, and corrected for its size", "program": "VASP 6.6.1, with our DFT code for the band gap and the permittivities, and pydefect 0.10.1 for the correction", "known_error": "Seventeen donors' levels were 0.19 eV from measured ones on average, but the six deeper than 0.1 eV were 0.4 off and the worst 1.7."}, "notes": ["Only the nearest neighbours are listed, so longer bonds may be left out.", "The remaining notes are on the crystal's structure and ground state.", "In a wide-gap oxide of Ti, V, Nb, Ta, Mo or W, the gap in r²SCAN is typically 0 to 15% below the measured edge of absorption, by our tests."], "caution": "Some of these results are doubtful; see the notes after them.", "structure": {"cell": {"a": 5.716, "c": 27.984}, "sites": [["Ba", "3a", 0, 0, 0], ["Ba", "3a", 0, 0, 0.2499], ["Ba", "3a", 0, 0, 0.4997], ["Sr", "3a", 0, 0, 0.7498], ["Zn", "3a", 0, 0, 0.1246], ["Zn", "3a", 0, 0, 0.6251], ["W", "3a", 0, 0, 0.3756], ["W", "3a", 0, 0, 0.8739], ["O", "9b", 0.1576, 0.8424, 0.8339], ["O", "9b", 0.1599, 0.8401, 0.3362], ["O", "9b", 0.1745, 0.8255, 0.0816], ["O", "9b", 0.1748, 0.8252, 0.5806]], "relaxed_in": "r²SCAN", "starting_structure": "a calculated one from the Materials Project"}, "values": {"host_band_gap_eV": 5.56, "stable_charges": [1, 0], "further_charges_may_be_stable": true, "transition_levels": [{"charges": "+1/0", "above_valence_band_eV": 4.52, "below_conduction_band_eV": 1.04}]}, "ground_state": {"method": "r²SCAN", "program": "our DFT code", "energy_above_hull_meV_per_atom": 6, "magnetic_order": "none"}, "notes_on_the_results": {"notes": ["Charges from +1 to −1 were calculated, in a supercell of 60 atoms whose images lie 9.9 Å apart. There, at one mean-value k-point, away from Γ, VASP relaxed ten defect structures with PBEsol, and then, with r²SCAN, the best at each charge that the defect held. A relaxation stops, often at its first step in the second functional, once it is predicted to gain under 4 meV more in the first or 8 meV in the second, and that gain is counted. One that runs out of steps may have up to 50 meV left. The size correction (after Kumagai and Oba) uses a static permittivity of 34 to 36 by axis. Of three sites it is on the one that is lowest at a charge of +1, by 0.01 and 0.02 eV in PBEsol. Its other charges were started only there, and on another site its levels may differ. Of the four sites that O has, only three were calculated.", "VASP then ran DD-RSH-CAM on two of the defect's structures and on the perfect cell, with the atoms held. Those are the states that were stable in r²SCAN or might become so, and the hybrid hasn't tested any other charge. The valence-band top is the perfect cell's highest level, moved by r²SCAN's step from its k-point to the true top, and the gap of 5.6 eV is DD-RSH-CAM's by our DFT code. These values leave out spin–orbit coupling, which narrows the ground state's gap by 0.09 eV. DD-RSH-CAM's share of exact exchange falls from 100% at short range to 22% at long range, which is the inverse of the crystal's electronic permittivity, and is half way between at 0.3 Å. Where a band edge is made of d levels whose shell isn't full, DD-RSH-CAM's gap can be far too wide: by 1 to 3 eV in the monoxides from MnO to NiO (Liu et al., 2020, J. Phys.: Condens. Matter 32, 015502). In our tests it is 0.7 eV too wide in TiO₂, whose shell is empty, and in LiCoO₂, whose cobalt has no moment, it is 6.5 eV where HSE06 gives 4.2.", "As the Fermi level rises through the gap, the defect's charge goes from +1 to 0. (+1/0) lies 4.52 eV above the valence-band top and 1.04 eV below the conduction-band bottom. No negative state was found to be stable in the gap (but no starting structure put a second electron into the first one's distortion).", "Counting from the valence-band top, the study from r²SCAN's energies, in HSE06's gap of 4.5 eV, has (+1/0) at 3.67 eV. That puts (+1/0) 0.82 eV below HSE06's conduction-band bottom. That study's energy at a charge of 0 isn't plain r²SCAN's, whose self-interaction tends to spread a carrier. The trapped electron's energy is taken from its orbital, as calculated in the same structure without that carrier.", "At a charge of +1, it has 1 W at 2.19 Å, 1 Zn at 2.21 Å and 4 Ba at 2.87 Å, where O had 1 W at 1.93 Å, 1 Zn at 2.13 Å and 4 Ba at 2.86 Å. At a charge of 0, with one unpaired electron and 78% of the atoms' spin on one W, it has 1 Zn at 2.16 Å, 1 W at 2.18 Å and 4 Ba at 2.87 Å, where O had 1 W at 1.93 Å, 1 Zn at 2.13 Å and 4 Ba at 2.86 Å.", "With self-interaction taken out, the study in r²SCAN traps an electron 0.82 eV from the conduction-band bottom, at a charge of 0. Methods can differ by half an eV or more on such a carrier, even on one structure.", "At a charge of −1 the extra electrons spread widely from each of the search's usual starting structures that settled in PBEsol, whose conduction band lies too low. A DX centre isn't ruled out."]}, "run_times": {"this_property": ["Our DFT code, r²SCAN DFPT permittivity and Born charges with their ground state (20 atoms, 32 k-points, further k-points of its own for the field's response): 35 s on 4 vCPUs (AMD EPYC 9R45).", "Our DFT code, RPA@r²SCAN dielectric matrix at one q-point with its ground state (20 atoms, 4 k-points, 1,101 empty bands, 150 eV screening cutoff): 35 s on 16 vCPUs (Intel Xeon).", "Our DFT code, DD-RSH-CAM single point (20 atoms, 25 k-points): 45 s on 16 vCPUs (AMD EPYC).", "Our DFT code, DD-RSH-CAM's screened stand-in single point with band energies (20 atoms, 25 k-points, bands at 3 k-points): 50 s on 16 vCPUs (AMD EPYC).", "Our DFT code, r²SCAN single point (20 atoms, 32 k-points): 15 s on 4 vCPUs (Intel Xeon).", "Our DFT code, HSE06 single point with band energies (20 atoms, 25 k-points, bands at 3 k-points): 63 s on 16 vCPUs (AMD EPYC).", "Our DFT code, r²SCAN single point with band energies (20 atoms, 108 k-points, bands at 4 k-points): 24 s on 4 vCPUs (Intel Xeon).", "Our DFT code, r²SCAN DFPT Γ-point phonons, permittivity and Born charges with their ground state (20 atoms, 32 k-points, further k-points of its own for the field's response): 41 s on 16 vCPUs (AMD EPYC).", "pydefect, finite-size charge corrections, 13 runs: 2 to 3 s each on 4 vCPUs, summing to 30 s.", "Its runs, timed or not, include those on the perfect crystal, and the semilocal search for the defect's structures."]}}